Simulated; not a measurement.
{"formula": "La4Ti3O8S4", "space_group": "C2", "property": "elastic stiffness", "method": {"name": "r²SCAN, from the stresses under strains of about 1% with the atoms relaxed, at 0 K", "program": "dft", "known_error": "In our tests of r²SCAN on semiconductors and insulators without moments, the bulk modulus was typically 6% from the measured one (167 crystals), and the shear modulus 4%, mostly too high (57)."}, "notes": ["The constants are the independent ones, in Voigt's notation, with x along a and y in the plane of a and b.", "The first three moduli are a polycrystal's, as Hill's means of Reuss's and Voigt's bounds, and they give the sound speeds and the Debye temperature. The hydrostatic bulk modulus is a single crystal's, in the limit of zero pressure. The minimum conductivity is Cahill's estimate of what vibrations alone would carry in the same solid fully disordered, at high temperature, and isn't the crystal's.", "An elastically stable crystal can still have unstable vibrations.", "The remaining notes are on the crystal's structure and ground state.", "The gap in r²SCAN is typically 20 to 30% too narrow, by our tests."], "structure": {"cell": {"a": 18.589, "b": 3.938, "c": 17.874, "beta": 110.3}, "sites": [["La", "4c", 0.0503, 0.0049, 0.1843], ["La", "4c", 0.1341, 0.991, 0.4388], ["La", "4c", 0.1876, 0, 0.6771], ["La", "4c", 0.2031, 0.4877, 0.0707], ["Ti", "2a", 0, 0.5832, 0], ["Ti", "2b", 0, 0.3107, 0.5], ["Ti", "4c", 0.0099, 0.5327, 0.6884], ["Ti", "4c", 0.1493, 0.4608, 0.8277], ["O", "4c", 0.0054, 0.988, 0.3106], ["O", "4c", 0.0407, 0.4856, 0.4244], ["O", "4c", 0.0433, 0.4871, 0.8064], ["O", "4c", 0.0651, 0.4962, 0.103], ["O", "4c", 0.075, 0.0282, 0.5507], ["O", "4c", 0.1141, 0.5008, 0.7036], ["O", "4c", 0.1644, 0.0006, 0.8212], ["O", "4c", 0.2154, 0.4905, 0.9343], ["S", "4c", 0.0798, 0.9839, 0.9714], ["S", "4c", 0.1312, 0.4943, 0.3101], ["S", "4c", 0.2123, 0.503, 0.5647], ["S", "4c", 0.2166, 0.9957, 0.1989]], "relaxed_in": "r²SCAN", "starting_structure": "a calculated one from the Materials Project"}, "values": {"bulk_modulus_GPa": 95.9, "shear_modulus_GPa": 51.6, "young_modulus_GPa": 131, "poisson_ratio": 0.27, "elastically_stable": true, "elastic_constants_GPa": {"C11": 129, "C12": 60.9, "C13": 77.4, "C22": 138, "C23": 77.5, "C33": 193, "C44": 75.0, "C55": 59.1, "C66": 53.5, "C15": 15.0, "C25": 3.0, "C35": 8.4, "C46": 3.2}, "density_g_per_cm3": 5.17, "hydrostatic_bulk_modulus_GPa": 92.7, "bulk_modulus_bounds_GPa": [92.7, 99.1], "shear_modulus_bounds_GPa": [49.5, 53.8], "universal_anisotropy_index": 0.5, "bulk_over_shear_modulus": 1.86, "young_moduli_along_x_y_z_GPa": [87.5, 97.1, 131], "linear_compressibilities_along_x_y_z_per_TPa": [5.03, 4.21, 1.55], "longitudinal_sound_speed_km_per_s": 5.64, "transverse_sound_speed_km_per_s": 3.16, "mean_sound_speed_km_per_s": 3.52, "debye_temperature_K": 414, "minimum_lattice_thermal_conductivity_W_per_m_K": 1.0}, "ground_state": {"method": "r²SCAN", "program": "dft", "energy_above_hull_meV_per_atom": 0, "magnetic_order": "none"}, "run_times": {"this_property": ["r²SCAN relaxation in a fixed cell for the elastic constants, 9 runs (38 atoms, 40 k-points): from 64 s to 3.1 min (both of those: 7 steps) on 16 vCPUs, summing to 16 min."]}}